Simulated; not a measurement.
{"material": "amorphous Y₀.₈Zr₀.₂O₁.₆ on GaSb", "family": "amorphous insulators on silicon, germanium and other cubic channels", "design": {"channel": "GaSb", "host": "Y", "guest": "Zr", "share": 0.2, "nitrogen": 0}, "what": "one cell of amorphous Y₀.₈Zr₀.₂O₁.₆", "formula": "Y32Zr8O64", "method": "Quenched from the melt with the learned potential PET-MAD, which also gave the vibrations, and relaxed with its cell in r²SCAN (our DFT code). The gap with vibrations is from one snapshot, so its difference from the gap at rest is noisy. A gap is at Γ. It passes over one filled level for every 20 anions, and up to as many empty ones that are spread over fewer than ten atoms. The optical permittivity is from r²SCAN in VASP.", "check_against_measurements": {"summary": "This method failed its check, against internal photoemission from one group on 12 channels and photoemission from seven groups on silicon. Between channels, a change in the insulator's conduction edge over the channel's valence edge was 0.68 eV off (root mean square), where 0.5 was allowed and predicting no change gives 0.70. A change of insulator was 0.69 eV off for electrons, against 0.64, and 0.87 for holes, against 0.92. Without silica, both were about twice as far off as predicting no change. Against internal photoemission, the conduction edges of insulators other than silica lay 0.5 eV too low on silicon, on average, and 0.5 eV too high on germanium. Barriers for holes were 0.7 eV too high on average, and Al₂O₃'s and HfO₂'s on silicon 0.9 to 2.3 eV too high. Nine of the alloy channels weren't compared, SiGe among them. The channel's gap, which the barrier for electrons subtracts, is unchecked, as are the density, the permittivity and the bonds.", "properties": {}}, "caveats": ["By our own rule, a cell is partly crystallised if its cations' strongest Bragg peak is over half a perfect crystal's. Glassy ones have 0.15 to 0.4 of it, and some lie between.", "The hybrid's gaps of these glasses can miss those of real films by about 2 eV either way. Silica's is 9.9 eV against a measured 8.9 (Afanas'ev and Stesmans, 2000)."], "quench_ps": 14.1, "partly_crystallised": false, "density_g_cm3": 5.094, "optical_permittivity_zz": 3.958, "gap_ev": {"r2scan": 4.349, "hse06": 5.321, "dielectric_dependent_pbe0": 6.096, "dielectric_dependent_pbe0_with_vibrations": 5.795}, "cations": {"Y": {"anions_around": 6.406, "median_bond_angstrom": 2.295}, "Zr": {"anions_around": 5.875, "median_bond_angstrom": 2.097}}, "largest_force_left_ev_angstrom": 0.035, "structure_from_learned_potential": {"lattice_angstrom": [[11.523, 0.0, 0.0], [0.0, 11.523, 0.0], [0.0, 0.0, 11.523]], "sites_fractional": [["Y", 0.4762, 0.149, 0.6312], ["Y", 0.3432, 0.0277, 0.2183], ["O", 0.7027, 0.6796, 0.2407], ["Zr", 0.0743, 0.4765, 0.2219], ["O", 0.5319, 0.499, 0.4856], ["O", 0.8716, 0.7728, 0.3788], ["O", 0.6851, 0.1981, 0.1931], ["Y", 0.6935, 0.6065, 0.0542], ["O", 0.6433, 0.8017, 0.4665], ["Zr", 0.6988, 0.8482, 0.3088], ["Y", 0.5399, 0.3076, 0.1191], ["O", 0.6153, 0.2759, 0.9496], ["Zr", 0.809, 0.0792, 0.1619], ["Y", 0.5258, 0.6986, 0.8088], ["Y", 0.5172, 0.396, 0.8375], ["Y", 0.8846, 0.1363, 0.477], ["O", 0.9243, 0.4059, 0.1561], ["O", 0.8661, 0.2614, 0.8334], ["O", 0.0087, 0.546, 0.3901], ["O", 0.6561, 0.4511, 0.1698], ["O", 0.0309, 0.0163, 0.3454], ["Y", 0.0844, 0.4124, 0.5111], ["Y", 0.0833, 0.1764, 0.2423], ["O", 0.4885, 0.2485, 0.4737], ["Y", 0.7017, 0.1613, 0.8394], ["O", 0.3031, 0.0777, 0.608], ["O", 0.5418, 0.9007, 0.2478], ["Y", 0.3742, 0.5646, 0.5669], ["Zr", 0.8561, 0.6146, 0.3199], ["O", 0.7226, 0.2443, 0.4363], ["O", 0.2061, 0.1003, 0.1048], ["O", 0.8153, 0.0389, 0.6329], ["O", 0.9721, 0.4794, 0.8706], ["O", 0.0503, 0.0981, 0.5955], ["Y", 0.8597, 0.6556, 0.7621], ["O", 0.1268, 0.8649, 0.6043], ["Y", 0.0416, 0.6867, 0.999], ["Y", 0.18, 0.0062, 0.4765], ["O", 0.9152, 0.3149, 0.5547], ["O", 0.1074, 0.3542, 0.7002], ["O", 0.9882, 0.546, 0.6402], ["O", 0.9627, 0.634, 0.1797], ["Y", 0.0393, 0.707, 0.5363], ["Y", 0.1807, 0.1735, 0.7224], ["O", 0.4187, 0.43, 0.2378], ["O", 0.3998, 0.6795, 0.3967], ["O", 0.1204, 0.7728, 0.3687], ["Y", 0.6657, 0.3887, 0.5488], ["O", 0.2036, 0.6382, 0.6271], ["O", 0.2411, 0.1409, 0.3469], ["O", 0.7036, 0.7947, 0.7886], ["O", 0.401, 0.3789, 0.9942], ["O", 0.7676, 0.4862, 0.696], ["Y", 0.7857, 0.3417, 0.2753], ["O", 0.7354, 0.0413, 0.9954], ["Y", 0.266, 0.2444, 0.994], ["Y", 0.079, 0.0119, 0.9765], ["O", 0.2075, 0.5942, 0.2114], ["O", 0.753, 0.4925, 0.3907], ["O", 0.3548, 0.1925, 0.823], ["Y", 0.5473, 0.5582, 0.3071], ["O", 0.6282, 0.787, 0.012], ["O", 0.6024, 0.5532, 0.9051], ["Y", 0.14, 0.5314, 0.7783], ["O", 0.4038, 0.8082, 0.9043], ["O", 0.5545, 0.0129, 0.5184], ["O", 0.1094, 0.2017, 0.9013], ["O", 0.1492, 0.3703, 0.0895], ["O", 0.4217, 0.5402, 0.748], ["Y", 0.2346, 0.7962, 0.7432], ["Y", 0.332, 0.5328, 0.0793], ["Y", 0.9944, 0.8569, 0.2515], ["Zr", 0.2718, 0.7414, 0.2953], ["O", 0.9578, 0.1325, 0.0804], ["O", 0.0687, 0.8527, 0.0788], ["O", 0.1202, 0.3472, 0.3303], ["O", 0.9003, 0.1938, 0.2894], ["O", 0.8862, 0.7913, 0.6298], ["O", 0.6016, 0.2822, 0.7038], ["O", 0.3161, 0.9074, 0.377], ["O", 0.3097, 0.8364, 0.158], ["O", 0.8465, 0.6996, 0.96], ["Y", 0.4583, 0.8499, 0.4835], ["Y", 0.3438, 0.3069, 0.3681], ["Y", 0.6897, 0.9079, 0.6306], ["Zr", 0.4698, 0.828, 0.0784], ["O", 0.4508, 0.1826, 0.238], ["O", 0.4379, 0.0032, 0.0418], ["O", 0.2735, 0.416, 0.5091], ["O", 0.4697, 0.6541, 0.1353], ["O", 0.2046, 0.5925, 0.9492], ["O", 0.4206, 0.777, 0.6544], ["Y", 0.5917, 0.1283, 0.3642], ["Y", 0.9748, 0.9457, 0.696], ["O", 0.9221, 0.9402, 0.878], ["O", 0.0579, 0.7187, 0.8071], ["Y", 0.4033, 0.0043, 0.8623], ["Zr", 0.909, 0.3852, 0.7163], ["Y", 0.9758, 0.3171, 0.985], ["Zr", 0.7772, 0.8719, 0.957], ["O", 0.5697, 0.027, 0.7645], ["O", 0.7575, 0.0135, 0.3373], ["O", 0.2009, 0.9746, 0.8266], ["O", 0.8202, 0.8951, 0.1501]]}, "structure_after_r2scan": {"lattice_angstrom": [[11.437, 0.121, -0.125], [0.121, 11.536, -0.151], [-0.125, -0.151, 11.366]], "sites_fractional": [["Y", 0.4768, 0.1442, 0.6336], ["Y", 0.3448, 0.0396, 0.2267], ["O", 0.693, 0.6868, 0.24], ["Zr", 0.071, 0.4814, 0.2144], ["O", 0.4986, 0.4724, 0.4478], ["O", 0.8696, 0.7742, 0.3825], ["O", 0.6877, 0.2048, 0.2024], ["Y", 0.7181, 0.6073, 0.059], ["O", 0.6318, 0.8002, 0.4641], ["Zr", 0.6897, 0.8558, 0.3112], ["Y", 0.5483, 0.3161, 0.1164], ["O", 0.6376, 0.2807, 0.9519], ["Zr", 0.8107, 0.0814, 0.1692], ["Y", 0.5391, 0.6939, 0.8099], ["Y", 0.5366, 0.3958, 0.8396], ["Y", 0.8789, 0.1328, 0.4884], ["O", 0.9357, 0.3822, 0.1617], ["O", 0.8728, 0.2582, 0.8258], ["O", 0.0053, 0.5442, 0.3846], ["O", 0.6661, 0.4574, 0.1769], ["O", 0.0349, 0.0103, 0.3381], ["Y", 0.0852, 0.4079, 0.5069], ["Y", 0.0832, 0.1792, 0.2543], ["O", 0.4826, 0.2453, 0.4818], ["Y", 0.7135, 0.1522, 0.8345], ["O", 0.3188, 0.034, 0.6208], ["O", 0.54, 0.9214, 0.2403], ["Y", 0.3767, 0.5726, 0.5617], ["Zr", 0.8429, 0.6155, 0.3284], ["O", 0.7161, 0.2526, 0.4467], ["O", 0.2031, 0.1118, 0.1154], ["O", 0.8158, 0.0414, 0.6496], ["O", 0.9721, 0.4788, 0.8713], ["O", 0.0503, 0.0873, 0.5967], ["Y", 0.8617, 0.6573, 0.7585], ["O", 0.1294, 0.8547, 0.6083], ["Y", 0.0458, 0.6785, 0.0002], ["Y", 0.178, 0.9922, 0.4774], ["O", 0.9222, 0.3122, 0.5473], ["O", 0.1066, 0.3438, 0.7003], ["O", 0.9863, 0.5411, 0.6353], ["O", 0.9316, 0.6176, 0.1718], ["Y", 0.044, 0.7046, 0.5336], ["Y", 0.1783, 0.1635, 0.7251], ["O", 0.4138, 0.4412, 0.2181], ["O", 0.3957, 0.6871, 0.4003], ["O", 0.129, 0.7678, 0.3661], ["Y", 0.6362, 0.3968, 0.5555], ["O", 0.2046, 0.6292, 0.635], ["O", 0.2421, 0.1447, 0.3662], ["O", 0.7036, 0.7895, 0.7866], ["O", 0.4053, 0.3767, 0.9791], ["O", 0.763, 0.4853, 0.7015], ["Y", 0.7893, 0.3446, 0.294], ["O", 0.7314, 0.0427, 0.0029], ["Y", 0.2766, 0.2395, 0.9962], ["Y", 0.0818, 0.008, 0.9879], ["O", 0.1822, 0.6159, 0.1728], ["O", 0.7421, 0.5037, 0.4087], ["O", 0.3532, 0.1844, 0.8179], ["Y", 0.5377, 0.5695, 0.2982], ["O", 0.6261, 0.7844, 0.0157], ["O", 0.5863, 0.5566, 0.9337], ["Y", 0.135, 0.5215, 0.7729], ["O", 0.4045, 0.8076, 0.9002], ["O", 0.5602, 0.0138, 0.5157], ["O", 0.1154, 0.1928, 0.9044], ["O", 0.1578, 0.3931, 0.0655], ["O", 0.5002, 0.526, 0.7011], ["Y", 0.2336, 0.7782, 0.7648], ["Y", 0.3265, 0.5338, 0.064], ["Y", 0.992, 0.849, 0.2543], ["Zr", 0.2808, 0.7491, 0.2756], ["O", 0.9568, 0.1315, 0.086], ["O", 0.0606, 0.845, 0.0791], ["O", 0.1403, 0.3584, 0.3197], ["O", 0.901, 0.193, 0.3045], ["O", 0.885, 0.7935, 0.6274], ["O", 0.6095, 0.2707, 0.7056], ["O", 0.3189, 0.9081, 0.3716], ["O", 0.299, 0.8633, 0.1484], ["O", 0.8511, 0.702, 0.9569], ["Y", 0.4458, 0.8596, 0.5028], ["Y", 0.3518, 0.3275, 0.3685], ["Y", 0.6982, 0.9039, 0.6294], ["Zr", 0.4621, 0.8402, 0.0731], ["O", 0.449, 0.1984, 0.2341], ["O", 0.427, 0.012, 0.03], ["O", 0.2717, 0.4182, 0.5213], ["O", 0.4293, 0.678, 0.1561], ["O", 0.2303, 0.6161, 0.9131], ["O", 0.4159, 0.7627, 0.6623], ["Y", 0.5905, 0.1341, 0.3659], ["Y", 0.9826, 0.9389, 0.7066], ["O", 0.9161, 0.9442, 0.8854], ["O", 0.0472, 0.7176, 0.808], ["Y", 0.4011, 0.996, 0.8435], ["Zr", 0.9055, 0.3829, 0.7119], ["Y", 0.9814, 0.3113, 0.9817], ["Zr", 0.7753, 0.8736, 0.9645], ["O", 0.5752, 0.0189, 0.763], ["O", 0.7585, 0.016, 0.3474], ["O", 0.1875, 0.9665, 0.8286], ["O", 0.8164, 0.8956, 0.1546]]}, "run_times": ["r²SCAN and HSE06 on the channel's crystal in our DFT code (8 atoms): 64 s on 16 vCPUs (AMD EPYC).", "melt, quench and vibrations of the glass with PET-MAD, 6 runs (104 atoms): 812 to 2,100 s each on 4 vCPUs (AMD EPYC, Intel Xeon).", "r²SCAN relaxation of the glass in our DFT code, 6 runs (104 atoms): 89 to 534 s each on 16 vCPUs (AMD EPYC).", "levels of the glass in our DFT code, once with HSE06 and twice with dielectric-dependent PBE0, 6 runs (104 atoms): 220 to 393 s each on 16 vCPUs (AMD EPYC).", "melt and quench of the insulator on the channel with PET-MAD, 10 runs (243 atoms): 557 to 1,540 s each on 16 vCPUs (AMD EPYC, Intel Xeon).", "r²SCAN relaxation of the stack in our DFT code, 10 runs (243 atoms): 307 to 1,612 s each on 16 vCPUs (AMD EPYC, Intel Xeon)."]}